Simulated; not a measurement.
{"formula": "Zr3TaZn8", "space_group": "R3m", "property": "magnetic ground state among collinear orders", "method": {"name": "r²SCAN", "program": "dft", "known_error": "On metals with no moment on V to Ni or in an f shell in our tests, it told rightly whether a magnet has a net moment or is an antiferromagnet in 4 of 7, gave moments to 7 of 18 that have no magnetic order, and made weak magnets' moments several times too large. Its competing phases and elements may have used any of our builds. Put on one zero, their energies agreed within 0.13 meV per atom in nine of ten, but about one magnetic run in fifty ended in another state."}, "notes": ["The moments are spins alone, and a site's is that within a sphere whose radius is about 0.4 of its atom's shortest bond.", "A label such as Zr1 counts that element's sites, in the structure's order.", "The values with spin–orbit coupling rest on a further run, with no atom moved and the spins started along c. All the others leave it out.", "r²SCAN can give a metal moments that are too large, or that the real one lacks, and can choose the wrong order."], "caution": "Some of these results are doubtful; see the notes after them.", "structure": {"cell": {"a": 5.153, "c": 25.091}, "sites": [["Zr", "3a", 0, 0, 0], ["Zr", "3a", 0, 0, 0.1256], ["Zr", "3a", 0, 0, 0.5021], ["Ta", "3a", 0, 0, 0.6236], ["Zn", "3a", 0, 0, 0.3127], ["Zn", "3a", 0, 0, 0.8128], ["Zn", "9b", 0.166, 0.834, 0.8981], ["Zn", "9b", 0.1683, 0.8317, 0.3942]], "relaxed_in": "r²SCAN", "starting_structure": "a calculated one, made by putting other elements into a structure from the Materials Project or the Crystallography Open Database and relaxing it with the learned potential PET-OMat"}, "values": {"magnetic_order": "antiferromagnetic", "kind_of_order_is_decided_in_this_method": true, "net_moment_μB_per_formula_unit": 0.0, "site_moments_μB": {"Zr1": [0.16, -0.16], "Zr2": [0.73, -0.73], "Zr3": [0.7, -0.7], "Ta": [0.26, -0.26]}, "with_spin_orbit": {"sizes_of_spin_moments_μB": {"Zr": {"from": 0.16, "to": 0.73}, "Ta": 0.26}}, "without_it_on_the_same_k_points": {"sizes_of_spin_moments_μB": {"Zr": {"from": 0.16, "to": 0.73}, "Ta": 0.27}}, "list_of_orders": [{"order": "the ground state's order (spins opposed in all of the Ta–Zr1 pairs at 3.16 Å and none of the Zr2–Zr3 pairs at 3.17 Å)", "energy_meV_per_magnetic_atom": -14.9}, {"order": "parallel spins", "energy_meV_per_magnetic_atom": 0}, {"order": "spins opposed in 1/3 of the Ta–Zr1 pairs at 3.16 Å and 1/3 of the Zr2–Zr3 pairs at 3.17 Å (0.5 μB on Ta)", "energy_meV_per_magnetic_atom": 26}]}, "ground_state": {"method": "r²SCAN", "program": "dft", "energy_above_hull_meV_per_atom": 27}, "notes_on_the_results": {"notes": ["By their coarse meshes of k-points, the list's energies can be several meV off.", "Spins are parallel out to 6.05 Å, and opposed in all of the Zr2–Zr3 pairs at 7.86 Å and in none at 7.94 Å. That leaves out the Zr atoms with smaller moments. The spins form (001) layers 1.1 to 7.3 Å apart, two up and two down.", "This is the lowest state found from 17 collinear starts. The list's distances and energies, per magnetic atom, are from rougher runs with fewer k-points, on the structure relaxed from parallel spins. With the full k-points, and relaxed only where that promised a gain, this state lies 12.4 meV per magnetic atom below parallel spins. Relaxing this order promised next to no gain, so its structure is the one to which the parallel start relaxed. The list leaves out further states, from +34 up. The atoms that count as magnetic here are 2/3 of the Zr."]}}